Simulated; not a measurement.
{"formula": "Sr2CoGe2O7", "space_group": "P-42_1m", "property": "surface energy and band edges", "of": {"face": "(1 0 0)", "termination": "O, with Sr at 1.27 Å beneath it as cut"}, "method": {"name": "r²SCAN+U (U = 2.3 eV on Co) on a slab, with HSE06 for the band edges that are marked so", "program": "dft", "known_error": "Magnets with a gap are untested, and on ten faces of other crystals ionisation energies were on average 0.8 eV too low in r²SCAN and 0.4 eV off in HSE06, and up to 1.7 and 1.1 too low. No slab in those tests had a U."}, "notes": ["The slab was started in the crystal's magnetic order, and no other was tried at the face.", "The moments are sizes, for each element's outermost atoms, however deep those lie. Each is within a sphere whose radius is about 0.4 of its atom's shortest bond, so a change in that bond at the face changes the value by that alone.", "The cut isn't flat, but goes round some atoms.", "The cut breaks 13.8 Sr–O (2.57 to 2.59 Å) and 4.6 Co–O (1.96 Å) bonds per nm², for the two new faces together.", "The slab is bare and stoichiometric. A learned potential (PET-OMat) chose its cut and starting positions, from which r²SCAN+U relaxed it, with its middle held. A reconstruction may have been missed.", "The remaining notes are on the crystal's structure and ground state.", "In our tests on oxides, the gap in r²SCAN with a U missed measured ones by 0.5 eV on average, and was about as often too wide as too narrow.", "r²SCAN+U can choose the wrong magnetic order, or give one to a crystal that really has none."], "caution": "Some of these results are doubtful; see the notes after them.", "structure": {"cell": {"a": 8.183, "c": 5.328}, "sites": [["Sr", "4e", 0.1653, 0.6653, 0.4933], ["Co", "2a", 0, 0, 0], ["Ge", "4e", 0.3574, 0.8574, 0.0496], ["O", "2c", 0, 0.5, 0.8181], ["O", "4e", 0.3616, 0.8616, 0.7263], ["O", "8f", 0.0815, 0.1798, 0.7909]], "relaxed_in": "r²SCAN+U (U = 2.3 eV on Co)", "starting_structure": "a measured one from the Crystallography Open Database", "slab": {"atoms": 72, "thickness_A": 24.5, "surface_cell": {"a": 5.33, "b": 8.18, "gamma": 90.0}}}, "values": {"surface_energy_J_per_m2": 1.17, "ionisation_energy_eV": 6.01, "electron_affinity_eV": 3.39, "ionisation_energy_hse06_eV": 6.54, "electron_affinity_hse06_eV": 3.08, "gap_at_face_eV": 2.62, "tensile_surface_stress_averaged_over_directions_N_per_m": 0.9, "outer_atoms_move_out_from_slab_middle_A": {"O": -0.31}, "moment_within_spheres_of_topmost_atoms_μB": {"Co": 2.41}, "their_moment_within_spheres_in_the_crystal_μB": {"Co": 2.5}}, "ground_state": {"method": "r²SCAN+U", "program": "dft", "energy_above_hull_meV_per_atom": 0, "magnetic_order": "antiferromagnetic"}, "notes_on_the_results": {"notes": ["Relaxing moves O atoms by up to 1.1 Å, so the values are of a face that has rearranged, and may no longer end as it was cut.", "In HSE06 the crystal and the slab may have their open shells in different states, so its band edges are less sure.", "In the slab's middle, the orbitals that have a U started from the crystal's own filling. Near its faces they went on from a thinner slab's, which had started from that too. The free atoms were slightly shaken. Some or all of the outer Co ions ended in another filling than the crystal's. The outer ions' other fillings weren't searched, and one may lie lower.", "Another cut of this face gives 1.2 J/m²."]}, "run_times": {"this_property": ["The learned potential PET-OMat, first guess at the structure, which DFT may not use (24 atoms): 11 s on 4 vCPUs (AMD EPYC).", "The learned potential PET-OMat, screening and relaxations of candidate slabs, 4 runs: from 3.7 min (at most 96 atoms, 1 face) to 8.9 min (at most 96 atoms, 9 faces) on 16 vCPUs, summing to 21 min.", "r²SCAN+U relaxation in a fixed cell, 12 runs (spin-polarised): from 40 s (24 atoms, 36 k-points, 5 steps) to 11 min (120 atoms, 4 k-points, cell with vacuum, 7 steps) on 16 vCPUs (AMD EPYC), summing to 56 min.", "r²SCAN+U single point, 15 runs (spin-polarised): from 25 s (24 atoms, 54 k-points) to 5.4 min (120 atoms, 9 k-points, cell with vacuum) on 16 vCPUs (AMD EPYC), summing to 30 min.", "r²SCAN+U single point, 2 runs (24 atoms, spin-polarised): 46 s (36 k-points) and 75 s (40 k-points) on 4 vCPUs (AMD EPYC).", "r²SCAN+U single point with band energies, 4 runs (spin-polarised, cell with vacuum): from 4.7 min (72 atoms, 8 k-points, bands at 22 k-points) to 14 min (144 atoms, 6 k-points, bands at 17 k-points) on 16 vCPUs (AMD EPYC), summing to 34 min.", "r²SCAN+U single point with band energies (24 atoms, 36 k-points, bands at 1 k-point, spin-polarised): 48 s on 4 vCPUs (AMD EPYC).", "HSE06 single point with band energies (24 atoms, 36 k-points, bands at 3 k-points, spin-polarised): 2.2 min on 16 vCPUs (AMD EPYC).", "HSE06 single point, with its SCF unconverged, 2 runs (72 atoms, 4 k-points, spin-polarised, cell with vacuum): 16 to 40 min each on 32 vCPUs (AMD EPYC).", "HSE06 single point, 2 runs (48 atoms, 6 k-points, spin-polarised, cell with vacuum): 2.2 to 2.6 h each on 16 vCPUs (AMD EPYC).", "HSE06 single point, out of memory (96 atoms, 4 k-points, spin-polarised, cell with vacuum): 2.2 min on 32 vCPUs (AMD EPYC).", "Together these used 146 vCPU-hours.", "These runs were for 4 cuts of its faces together."]}}